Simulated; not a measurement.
{"title": "First ligand exchange, on α-cristobalite SiO₂(101) with 4.9 single silanols per nm²: Si(OEt)₄ binds at O–H and loses OEt as EtOH, helped by one NH₃ from the gas, which passes the proton on", "sort": "first ligand exchange", "process": "Steps of this sort occur in a precursor's half-cycle of atomic layer deposition. These molecules and this surface are one of many combinations that were calculated for comparison, and need not be a working process.", "equation": "O–H* + Si(OEt)₄ + NH₃ → O–Si(OEt)₃* + EtOH + NH₃", "notation": "A star marks what is bound to the surface. OEt is ethoxo. Energies from the gas include the helping molecule's own adsorption.", "surface": "α-cristobalite SiO₂(101) with 4.9 single silanols per nm²", "molecules": ["Si(OEt)₄, tetraethoxysilane (TEOS)", "NH₃, ammonia", "EtOH, ethanol"], "series": [{"series": "on α-cristobalite SiO₂(101) with 4.9 single silanols per nm²: SiL₄ binds at O–H and loses L as HL, helped by one NH₃ from the gas, which passes the proton on", "what_changes": "the ligand L", "here": "OEt"}, {"series": "on α-cristobalite SiO₂(101) with 4.9 single silanols per nm²: Si(OEt)₄ binds at O–H and loses OEt as EtOH, with or without a helper, whose own adsorption counts in energies from the gas", "what_changes": "the helping molecule", "here": "one NH₃ from the gas, which passes the proton on"}], "method": {"slab": "The slab was cut from the bulk crystal, with two sheets of tetrahedra. Its lowest layers are held at the bulk's places, and their cut bonds are capped with H. Its top was annealed with the learned potential PET-MAD-S 1.6, and r²SCAN+rVV10 then chose among several forms. The cell has r²SCAN+rVV10's own lattice constants. For this record DFT relaxed all but the 40 held atoms of the slab's 112 (Si₃₂H₁₆O₆₄), in a periodic cell of 12.86 by 12.86 Å at 99° (1.63 nm²) that is 27.5 Å high. Any DFT that went into making the slab beforehand, as for its lattice constants, was done in our DFT code, another plane-wave PAW code.", "dft": "Plane-wave PAW DFT in VASP 6.6.1, with a cutoff of 500 eV, the Γ point alone, Gaussian smearing of 0.01 eV and a dipole correction. Each gas is one molecule in a box, at the same cutoff. The PAW datasets are VASP's C_GW_new, H_GW, N_GW_new, O_GW_new and Si, whose projectors are applied in real space on slabs. Structures were converged on r²SCAN+rVV10's own forces, to 0.03 eV/Å unless a doubt says otherwise, by our optimiser, in which a learned potential only chooses the next point. Each energy is then a single point from a fresh start, with its total moment held at a whole number. Where a closed shell on a slab had orbitals that polarise easily, or a narrow gap, a start with opposed moments was tried too, and a triplet if that won, if the gap was narrow or, in r²SCAN+rVV10, if one atom had filled and empty levels close together. A molecule with a small gap was tried at other total moments. Other methods began from r²SCAN+rVV10's moments, and on a slab kept an open shell's total. The lowest state is given, and that search can miss a lower one. The values in HSE06-D3(BJ), rev-vdW-DF2 and RPBE are such single points on r²SCAN+rVV10's structures, and not those methods' own minima or saddles. RPBE has no dispersion term, so can put a state that dispersion binds, as it does a large adsorbed molecule, far too high. Short launches in RPBE start each run, seed its spins, and print the charges of r²SCAN+rVV10's orbitals, which they then hold still. Their energies and forces, of which VASP can warn, aren't used.", "search": "Paths were searched with the potential PET-MAD (PET-MAD-S 1.6, learned from r²SCAN without spin), with D3(BJ) added. From 4 choices of reacting atoms it relaxed 224 poses with the bonds half made, tried to climb from 33 of them to saddles, and drove the bonds from 20 other starts, and found 12 paths, repeats included. A second learned potential made 184 further searches for saddles and relaxed 200 poses of the adsorbed gas. The path that is given began as the second potential's proposal. 9 of the lowest paths were then tried in DFT. The record gives one that runs downhill from the gas if there is one, and otherwise the lowest, preferring those without side reactions. Each saddle has a negative curvature in DFT, and was followed down on both sides. A lower path, or another reaction altogether, may exist. Any barrier between the gas and the path's start wasn't searched for in DFT.", "clusters": "A value “on a cluster” is the slab's in HSE06-D3(BJ), plus the named method's less HSE06-D3(BJ)'s on C8H27NO5Si2, which is cut from each structure around the reacting atoms, with H on its 3 cut bonds. A gas is its own cluster. Those runs are PySCF's, all-electron and scalar-relativistic (X2C), with density fitting and no counterpoise correction. The functionals are in x2c-TZVPPall with added diffuse functions, and the VV10 and rVV10 terms are evaluated on densities that were converged without them. Whatever the cluster leaves out, such as most of a molecule's binding by dispersion, stays the hybrid's. As a test of the cut, the change from r²SCAN+rVV10 to HSE06-D3(BJ) in the reaction energy differs by 0.09 eV between cluster and slab, or 10% of that value. In six other cases, ωB97M-V's values on a cluster lay a mean 0.07 eV (6%) from its values on the whole slab in our DFT code, mostly binding more, and 0.19 eV (25%) for one adsorption.", "zero_point_terms": "They are harmonic, from the vibrations of 15 atoms at and around the reacting bonds, with all the others held. Each is for r²SCAN+rVV10's own states, and needn't suit a method whose value is between others. None is given for a value whose free molecule isn't wholly among those atoms. DFT's are from central differences of 0.03 Å, which soften the turning of an X–H, so that a free H₂'s or HF's reads up to about 200i cm⁻¹. "}, "known_errors": ["This sort of step missed our check against measurements. Against 4 measured apparent activation energies, of silanes with silica's OH and of water with Al–CH₃, with zero-point terms added, r²SCAN+rVV10 was off by 0.27 eV on average (31% of their mean size), and too low in 2. On the same structures the error was 0.26 eV (30%) in HSE06-D3(BJ), 0.28 eV (33%) in rev-vdW-DF2, 0.48 eV (56%) in RPBE. Of 5 differences over 0.3 eV between those cases, r²SCAN+rVV10 had the right sign in 3, and was off by 0.45 eV (55%) on average. One reference was measured in supercritical CO₂, and one is our slope through two measured rates. No barrier of a metal precursor, or on a nitride, was checked. As a rough test of energies, one molecule's ligand exchanges in r²SCAN+rVV10 released this share of a whole cycle's measured heat, which includes the film's condensation: 72% for Al₂O₃. These checks, and any counts of repeated searches, are from calculations in our DFT code, another code. On our DFT code's structures for 81 cases, VASP's barriers and energies differed from that code's by a mean 0.016 eV in r²SCAN+rVV10 (1.4% of their mean size), by 0.009 eV or less in HSE06-D3(BJ) and RPBE (under 1%), and by 0.031 eV in rev-vdW-DF2 (3%). In the 38 quickest of 64 cases that were repeated whole, r²SCAN+rVV10's values differed by a median 0.013 eV (1%). But three of those searches ended with another path or site, and had values up to fourfold, or 1.5 eV, apart.", "In 97 random steps of this kind, searched with one potential, a second search with twice the tries found a path more than 0.1 eV lower, or one with no barrier, in 16, where barriers averaged 0.9 eV. Three slower ones hadn't ended, and neither search can find a mechanism that wasn't among its routes.", "In our DFT code, a finer k-mesh moved barriers and reaction energies by under 0.01 eV on average (under 1%), and by 0.17 eV at most.", "Energies are electronic ones, extrapolated to no smearing, with no zero-point, thermal or entropy terms and no spin–orbit coupling. They hold for this slab and coverage, and the slab's size wasn't varied for this case."], "doubts": ["Some of these results are doubtful; see the notes after them."], "reacting_bonds": {"site_and_mechanism": "at an OH bonded to one Si, with that group's own hydrogen, with NH₃ passing the proton on", "bonds_to_form": ["H109–N146", "H147–O116", "Si113–O105"], "bonds_to_break": ["N146–H147", "O105–H109", "Si113–O116"]}, "outcome": "Two saddles were found on the path. The path's largest rise is from the path's end to the products apart.", "values": [{"quantity": "barrier", "definition": "The energy of saddle 2 less that of the adsorbed complex. It's the path's largest rise from a minimum to a later saddle. The path itself starts 0.10 eV above the latter, and no barrier between those two was calculated.", "eV": {"r²SCAN+rVV10": 0.61, "HSE06-D3(BJ)": 0.74, "rev-vdW-DF2": 0.59, "RPBE": 1.04, "ωB97M-V on a cluster": null}, "agreement": "The slab's 3 methods with dispersion span 0.15 eV, or 25% of r²SCAN+rVV10's value.", "zero_point_term_to_add_eV": {"r²SCAN+rVV10": 0.02}}, {"quantity": "saddle's energy from the gas", "definition": "The energy of saddle 2 less that of the reactants apart. It's negative where the saddle lies below the gas's level.", "eV": {"r²SCAN+rVV10": -1.32, "HSE06-D3(BJ)": -1.22, "rev-vdW-DF2": -1.23, "RPBE": 0.84, "ωB97M-V on a cluster": -1.15}, "agreement": "The slab's 3 methods with dispersion agree on the sign, and span 0.10 eV, or 8% of r²SCAN+rVV10's value. RPBE, without dispersion, has the opposite sign to r²SCAN+rVV10."}, {"quantity": "reverse barrier", "definition": "The energy of saddle 2 less that of the path's end. It's the largest such rise on the way back from the path's end.", "eV": {"r²SCAN+rVV10": 0.78, "HSE06-D3(BJ)": 0.88, "rev-vdW-DF2": 0.68, "RPBE": 1.08, "ωB97M-V on a cluster": 0.9}, "agreement": "The slab's 3 methods with dispersion span 0.20 eV, or 26% of r²SCAN+rVV10's value.", "zero_point_term_to_add_eV": {"r²SCAN+rVV10": -0.01}}, {"quantity": "largest rise", "definition": "Each method's own largest rise from one state to a later one, between the reactants and the products, among the states that it calculated. In r²SCAN+rVV10 it's from the path's end to the products apart.", "eV": {"r²SCAN+rVV10": 1.2, "HSE06-D3(BJ)": 1.09, "rev-vdW-DF2": 1.07, "RPBE": 1.04, "ωB97M-V on a cluster": 1.08}, "agreement": "The slab's 3 methods with dispersion span 0.13 eV, or 11% of r²SCAN+rVV10's value."}, {"quantity": "adsorption energy", "definition": "The energy of the adsorbed complex less that of the reactants apart. It's negative where the gas binds, before it reacts. Only places near the reacting sites were searched.", "eV": {"r²SCAN+rVV10": -1.93, "HSE06-D3(BJ)": -1.95, "rev-vdW-DF2": -1.82, "RPBE": -0.2, "ωB97M-V on a cluster": null}, "agreement": "The slab's 3 methods with dispersion agree on the sign, and span 0.13 eV, or 7% of r²SCAN+rVV10's value. RPBE, without dispersion, has the same sign as r²SCAN+rVV10."}, {"quantity": "reaction energy", "definition": "The energy of the products apart less that of the reactants apart. It's negative where the step releases energy. The surface after was relaxed from this path's end, and may not be in its lowest form.", "eV": {"r²SCAN+rVV10": -0.9, "HSE06-D3(BJ)": -1.01, "rev-vdW-DF2": -0.83, "RPBE": -0.21, "ωB97M-V on a cluster": -0.97}, "agreement": "The slab's 3 methods with dispersion agree on the sign, and span 0.18 eV, or 20% of r²SCAN+rVV10's value. RPBE, without dispersion, has the same sign as r²SCAN+rVV10."}, {"quantity": "reaction energy to the lowest product found", "definition": "The same equation's energy, to the lowest product of a separate search over sites and conformers, which a learned potential proposed and DFT relaxed. No path to that product was calculated. This case's series take this value. Its route or site, before it relaxed: at an OH bonded to one Si, with that group's own hydrogen, with NH₃ passing the proton on. In it O98 is bonded to Si74 and Si113; Si113 is bonded to O132, O98, O140 and O124. It's the lower of the two in r²SCAN+rVV10, but in RPBE the product of the plain reaction energy lies lower.", "eV": {"r²SCAN+rVV10": -1.08, "HSE06-D3(BJ)": -1.19, "rev-vdW-DF2": -1.0, "RPBE": -0.16}, "agreement": "The slab's 3 methods with dispersion agree on the sign, and span 0.19 eV, or 18% of r²SCAN+rVV10's value. RPBE, without dispersion, has the same sign as r²SCAN+rVV10."}, {"quantity": "reaction energy before anything leaves", "definition": "The energy of the path's end less that of the reactants apart.", "eV": {"r²SCAN+rVV10": -2.1, "HSE06-D3(BJ)": -2.09, "rev-vdW-DF2": -1.91, "RPBE": -0.24, "ωB97M-V on a cluster": -2.05}, "agreement": "The slab's 3 methods with dispersion agree on the sign, and span 0.19 eV, or 9% of r²SCAN+rVV10's value. RPBE, without dispersion, has the same sign as r²SCAN+rVV10."}, {"quantity": "desorption energy of what leaves", "definition": "The energy of the products apart less that of the path's end. It includes the surface's relaxation afterwards, and no barrier to it was searched for.", "eV": {"r²SCAN+rVV10": 1.2, "HSE06-D3(BJ)": 1.09, "rev-vdW-DF2": 1.07, "RPBE": 0.03, "ωB97M-V on a cluster": 1.08}, "agreement": "The slab's 3 methods with dispersion agree on the sign, and span 0.13 eV, or 11% of r²SCAN+rVV10's value."}], "notes": ["Where two minima follow each other on the path, the saddle between them wasn't located. They can differ in conformation or in bonding.", "The first search's path had its top at -1.32 eV from the reactants apart in r²SCAN+rVV10, and a saddle at which none of the step's bonds was clearly changing. So the search was repeated from another seed. That gave a path whose saddles and end reach -1.27 eV, and whose last energy, with any further reactions, is -0.76 eV. It was less sound or not clearly better, so this record gives the first. The first's last energy is -0.90 eV.", "No rate is given, since the barrier or the vibrations that were calculated don't support one.", "ωB97M-V on a cluster gave no energy for the adsorbed complex. That calculation wasn't run.", "HSE06-D3(BJ)'s exact exchange is on VASP's coarser grid (PRECFOCK = Fast). "], "states": {"about": "All of these are r²SCAN+rVV10's, unless a key names another method. An atom's number is its place in the cell, and a bonded neighbour is any atom within about 1.3 times the sum of the covalent radii, which at a saddle can be a mere contact. Energies count from the surface before the step, with any arriving gas far away. An imaginary wavenumber is from DFT's curvature along a direction that the optimiser's model gave, so its size is roughly a lower limit. Stiff vibrations are the harmonic ones above 1300 cm⁻¹, of the atoms around the reacting bonds alone. A slab's gap and edges are those of the whole thin slab at its k-points, surface states and underside included, so they aren't the material's own. Where a molecule has no bound empty level, its LUMO is a state of its box. The dipole is the whole cell's, and is positive where its positive end is on top. Bader's charges are from VASP's smooth valence density, in basins that critic2 found, and in tests lay up to 0.23 e from those of our DFT code (about 6% of Si's, and 10% of H's). ", "in_order": [{"state": "the surface before the step", "is": "a minimum", "lengths_Å": {"O105–H109": 0.96}, "stiff_vibrations_per_cm": [3773], "bonded_neighbours_Å": {"O105": "H109 0.96, Si81 1.63", "H109": "O105 0.96"}, "bader_charges_e": {"O105": -1.49, "H109": 0.69}, "gap_eV": {"r²SCAN+rVV10": 6.71, "HSE06-D3(BJ)": 7.75}, "band_edges_from_the_vacuum_eV": {"r²SCAN+rVV10": {"highest_filled": -8.31, "lowest_empty": -1.6}, "HSE06-D3(BJ)": {"highest_filled": -9.2, "lowest_empty": -1.44}}, "dipole_e_Å": -0.1}, {"state": "the first arriving gas", "is": "a molecule of SiC₈H₂₀O₄", "lengths_Å": {"Si113–O116": 1.63}, "stiff_vibrations_per_cm": [1391, 1501, 3013, 3057], "bonded_neighbours_Å": {"Si113": "O132 1.63, O116 1.63, O140 1.63, O124 1.63", "O116": "C115 1.43, Si113 1.63"}, "bader_charges_e": {"Si113": 3.21, "O116": -1.39}, "homo_lumo_gap_eV": {"r²SCAN+rVV10": 6.52, "HSE06-D3(BJ)": 7.1}}, {"state": "the second arriving gas", "is": "a molecule of NH₃", "lengths_Å": {"N146–H147": 1.01}, "stiff_vibrations_per_cm": [1663, 1665, 3449, 3570, 3574], "bonded_neighbours_Å": {"N146": "H148 1.01, H147 1.01, H149 1.01", "H147": "N146 1.01"}, "bader_charges_e": {"N146": -1.23, "H147": 0.41}, "homo_lumo_gap_eV": {"r²SCAN+rVV10": 6.21, "HSE06-D3(BJ)": 6.75}}, {"state": "the adsorbed complex", "is": "a minimum off the path, the lowest that was found with the gas whole, which may lie at another site", "energy_eV": -1.93, "lengths_Å": {"H147–O116": 2.25, "N146–H147": 1.02, "Si113–O116": 1.62, "N146–H109": 1.63, "O132–H101": 1.73}, "bonded_neighbours_Å": {"H101": "O97 0.98", "H109": "O105 1.02", "Si113": "O116 1.62, O140 1.63, O124 1.63, O132 1.63", "O116": "C115 1.44, Si113 1.62", "O132": "C131 1.45, Si113 1.63", "N146": "H149 1.01, H148 1.02, H147 1.02", "H147": "N146 1.02"}, "bader_charges_e": {"H101": 0.69, "H109": 0.67, "Si113": 3.21, "O116": -1.39, "O132": -1.39, "N146": -1.26, "H147": 0.48, "sum over the atoms from the gas": 0.17}, "gap_eV": {"r²SCAN+rVV10": 5.81, "HSE06-D3(BJ)": 6.6}, "dipole_e_Å": 0.86}, {"state": "the path's start", "is": "a minimum", "energy_eV": -1.83, "lengths_Å": {"H109–N146": 1.6, "H147–O116": 2.56, "Si113–O105": 3.32, "N146–H147": 1.01, "O105–H109": 1.03, "Si113–O116": 1.62}}, {"state": "saddle 1", "is": "a saddle", "energy_eV": -1.35, "lengths_Å": {"H109–N146": 1.14, "H147–O116": 2.17, "Si113–O105": 2.24, "N146–H147": 1.02, "O105–H109": 1.4, "Si113–O116": 1.65}, "angles_deg": {"H147–N146–H109": 104, "O105–H109–N146": 168, "N146–H147–O116": 119, "Si113–O116–H147": 116, "H109–O105–Si113": 101, "O116–Si113–O105": 81}, "bonded_neighbours_Å": {"O105": "Si81 1.59, Si113 2.24", "H109": "N146 1.14", "Si113": "O116 1.65, O132 1.65, O124 1.67, O140 1.68, O105 2.24", "O116": "C115 1.43, Si113 1.65", "N146": "H147 1.02, H149 1.02, H148 1.02, H109 1.14", "H147": "N146 1.02"}, "bader_charges_e": {"O105": -1.53, "H109": 0.59, "Si113": 3.21, "O116": -1.38, "N146": -1.35, "H147": 0.51}, "gap_eV": {"r²SCAN+rVV10": 5.27, "HSE06-D3(BJ)": 6.17}, "dipole_e_Å": 0.63}, {"state": "intermediate 1", "is": "a minimum", "energy_eV": -1.76, "lengths_Å": {"H109–N146": 1.04, "H147–O116": 2.03, "Si113–O105": 1.73, "N146–H147": 1.03, "O105–H109": 1.86, "Si113–O116": 1.68}}, {"state": "intermediate 2", "is": "a minimum", "energy_eV": -1.59, "lengths_Å": {"H109–N146": 1.02, "H147–O116": 1.61, "Si113–O105": 1.69, "N146–H147": 1.07, "O105–H109": 2.3, "Si113–O116": 1.72}}, {"state": "saddle 2", "is": "a saddle", "energy_eV": -1.32, "lengths_Å": {"H109–N146": 1.02, "H147–O116": 1.4, "Si113–O105": 1.65, "N146–H147": 1.14, "O105–H109": 3.0, "Si113–O116": 1.79}, "angles_deg": {"H147–N146–H109": 109, "O105–H109–N146": 101, "N146–H147–O116": 176, "Si113–O116–H147": 119, "H109–O105–Si113": 109, "O116–Si113–O105": 96}, "bonded_neighbours_Å": {"O105": "Si81 1.58, Si113 1.65", "H109": "N146 1.02", "Si113": "O105 1.65, O132 1.70, O124 1.73, O140 1.74, O116 1.79", "O116": "C115 1.42, Si113 1.79", "N146": "H149 1.02, H148 1.02, H109 1.02, H147 1.14", "H147": "N146 1.14"}, "bader_charges_e": {"O105": -1.63, "H109": 0.53, "Si113": 3.23, "O116": -1.33, "N146": -1.32, "H147": 0.6}, "gap_eV": {"r²SCAN+rVV10": 4.73, "HSE06-D3(BJ)": 5.68}, "dipole_e_Å": 0.46}, {"state": "the path's end", "is": "a minimum", "energy_eV": -2.1, "lengths_Å": {"H109–N146": 1.02, "H147–O116": 1.0, "Si113–O105": 1.61, "N146–H147": 1.75, "O105–H109": 3.57, "Si113–O116": 3.36}, "bonded_neighbours_Å": {"O105": "Si113 1.61, Si81 1.61", "H109": "N146 1.02", "Si113": "O105 1.61, O132 1.61, O140 1.62, O124 1.64", "O116": "H147 1.00, C115 1.43", "N146": "H149 1.02, H148 1.02, H109 1.02", "H147": "O116 1.00"}, "bader_charges_e": {"O105": -1.63, "H109": 0.44, "Si113": 3.22, "O116": -1.25, "N146": -1.27, "H147": 0.68}, "gap_eV": {"r²SCAN+rVV10": 5.61, "HSE06-D3(BJ)": 6.5}, "dipole_e_Å": 0.71}, {"state": "the surface after the step", "is": "a minimum", "lengths_Å": {"Si113–O105": 1.61}, "bonded_neighbours_Å": {"O105": "Si113 1.61, Si81 1.61", "Si113": "O105 1.61, O132 1.61, O124 1.63, O140 1.63"}, "bader_charges_e": {"O105": -1.63, "Si113": 3.22}, "gap_eV": {"r²SCAN+rVV10": 6.27, "HSE06-D3(BJ)": 7.26}, "band_edges_from_the_vacuum_eV": {"r²SCAN+rVV10": {"highest_filled": -7.21, "lowest_empty": -0.94}, "HSE06-D3(BJ)": {"highest_filled": -8.07, "lowest_empty": -0.81}}, "dipole_e_Å": 0.49}, {"state": "the first leaving gas", "is": "a molecule of C₂H₆O", "lengths_Å": {"H147–O116": 0.96}, "stiff_vibrations_per_cm": [1428, 1510, 2965, 2996, 3802], "bonded_neighbours_Å": {"O116": "H147 0.96, C115 1.43", "H147": "O116 0.96"}, "bader_charges_e": {"O116": -1.18, "H147": 0.61}, "homo_lumo_gap_eV": {"r²SCAN+rVV10": 6.29, "HSE06-D3(BJ)": 6.94}}, {"state": "the second leaving gas", "is": "a molecule of NH₃", "lengths_Å": {"H109–N146": 1.01}, "stiff_vibrations_per_cm": [1662, 1665, 3447, 3568, 3572], "bonded_neighbours_Å": {"H109": "N146 1.01", "N146": "H148 1.01, H109 1.01, H149 1.01"}, "bader_charges_e": {"H109": 0.4, "N146": -1.21}, "homo_lumo_gap_eV": {"r²SCAN+rVV10": 6.21, "HSE06-D3(BJ)": 6.76}}]}, "structures": {"about": "Positions in Å of the reacting groups and the atoms that hold them, with the vacuum along +z. The slab is periodic in its plane, so two bonded atoms may be printed a cell apart. The minima and saddles are r²SCAN+rVV10's."}, "notes_on_the_results": {"doubts": ["At saddle 2 none of the step's own bonds is clearly forming or breaking: each is either well beyond a bond's length or little changed by the unstable mode, in which H145 moves most. So it's either a very loose saddle or that of another motion on the way, such as a group's turning. Values that rest on it are this path's, and a better path may lie lower."]}, "run_times": ["search for the step's paths with the learned potential PET-MAD and D3(BJ), 2 runs (149 atoms): 15,567 to 20,712 s each on 16 vCPUs (AMD EPYC).", "first guesses at the step's saddles with the learned potential PET-MAD and D3(BJ), 2 runs (149 atoms): 687 to 720 s each on 16 vCPUs (AMD EPYC).", "searches for saddles and their ends with a learned potential, and not DFT, 6 runs (149 atoms): 44 to 569 s each on one shared H100.", "relaxations with a learned potential, and not DFT, 3 runs (136 to 149 atoms): 41 to 55 s each on one shared H100.", "checks of the proposed structures with the learned potential PET-MAD and D3(BJ), 3 runs (149 atoms): 79 to 570 s each on 8 vCPUs (AMD EPYC, Intel Xeon).", "search for the lowest product with the learned potential PET-MAD and D3(BJ) (149 atoms): 697 s on 16 vCPUs (Intel Xeon).", "single points of a molecule or a capped cluster in HSE06-D3(BJ), ωB97M-V, r²SCAN+rVV10, in a triple-zeta basis, in PySCF, 4 runs (4 to 9 atoms): 7 to 35 s each on 8 vCPUs (AMD EPYC, Intel Xeon).", "single points of a molecule or a capped cluster in HSE06-D3(BJ), ωB97M-V, r²SCAN+rVV10, in a triple-zeta basis, in PySCF, 5 runs (30 to 43 atoms): 201 to 494 s each on 16 vCPUs (AMD EPYC)."]}